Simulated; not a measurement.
{"formula": "FeV2O4", "space_group": "Fd-3m", "property": "relaxed structure and ground state", "method": {"name": "vdW-DF2", "program": "VASP 6.6.1", "in_general": "The crystal is relaxed with density functional theory in VASP, a plane-wave PAW code, using vdW-DF2, a nonlocal van der Waals functional, with spin. DFT starts from a learned potential's guess (PET-MAD or PET-OMat) where that lies near the starting structure, and from the starting structure too where the guess goes far. A few collinear magnetic orders are tried wherever a moment survives, and the relaxation keeps the starting symmetry unless such an order lowers it. All this is at 0 K, for perfectly ordered crystals, without zero-point energy, spin–orbit coupling or a Hubbard U. VASP gives the energies, forces and stresses, and our own optimiser moves the atoms and the cell, with the stress corrected for the finite cutoff.", "caveats": ["This functional's exchange is a GGA's, which makes a magnetic insulator's gap far too narrow, or closes it. In our test rev-vdW-DF2 gave NiCl₂ 1.0 eV, where HSE06 gave 4.2.", "The ground state's runs didn't search the filling of the open d or f shell, so a state of lower energy, perhaps with a gap, may have been missed."]}, "notes": ["This functional's exchange is a GGA's, which makes a magnetic insulator's gap far too narrow, or closes it. In our test rev-vdW-DF2 gave NiCl₂ 1.0 eV, where HSE06 gave 4.2."], "values": {"volume_Å3_per_atom": 11.25, "density_g_per_cm3": 4.67, "formation_energy_eV_per_atom": -2.256, "band_gap_eV": 0.0, "magnetic_order": "ferrimagnetic", "net_spin_moment_μB_per_formula_unit": 0.0, "largest_atomic_spin_moment_μB": 3.16}, "structure": {"origin_choice": 2, "cell": {"a": 8.573}, "sites": [["Fe", "8a", 0.125, 0.125, 0.125], ["V", "16d", 0.5, 0.5, 0.5], ["O", "32e", 0.2594, 0.2594, 0.2594]], "relaxed_in": "vdW-DF2", "starting_structure": "a measured one from the Crystallography Open Database", "before_relaxation": {"space_group": "Fd-3m", "origin_choice": 2, "cell": {"a": 8.453}, "sites": [["Fe", "8a", 0.125, 0.125, 0.125], ["V", "16d", 0.5, 0.5, 0.5], ["O", "32e", 0.261, 0.261, 0.261]]}}, "measured": ["Measured at an unlisted temperature: a = 8.453 Å (Reuter et al., Zeitschrift für anorganische und allgemeine Chemie, 1969; COD 9012329). The relaxed volume is 4.3% larger. In the measured cell, the relaxed fractional coordinates put every atom within 0.03 Å of its measured place."], "notes_on_the_results": {"notes": ["Relaxed FeV₂O₄: space group Fd-3m, 14 atoms in the primitive cell, 11.25 Å³ per atom, 4.67 g/cm³", "Neighbours: Fe has 4 O at 2.00 Å [FeO₄ tetrahedron]. V has 6 O at 2.07 Å [VO₆ octahedron, angles 85 to 95°]. O has 1 Fe at 2.00 Å and 3 V at 2.07 Å. The shortest V–V distance is 3.03 Å, Fe–V 3.55 Å and Fe–Fe 3.71 Å.", "Formation energy: −2.256 eV per atom, from ferromagnetic bcc Fe (space group Im-3m), bcc V (space group Im-3m) and O₂ molecules.", "Magnetism: ferrimagnetic, with no net moment. Spins are parallel out to 3.03 Å, and opposed in all of the Fe–V pairs at 3.55 Å and in none of the Fe–Fe pairs at 3.71 Å. The moments within atomic spheres, whose radii are about 0.4 of each atom's shortest bond and so grow with it, are Fe 3.16, V −1.53, O 0.06 μB.", "This is the lowest state found from 19 collinear starts. On the structure relaxed from parallel spins, rougher runs with fewer k-points give the states these energies in meV per Fe or V atom, by the share of pairs that are opposed: this order (none of V–V at 3.04 Å, all of Fe–V at 3.57 Å and none of Fe–Fe at 3.73 Å), −149; half of V–V at 3.04 Å, 3/4 of Fe–V at 3.57 Å and none of Fe–Fe at 3.73 Å, −121; 2/3 of V–V at 3.04 Å, half of Fe–V at 3.57 Å and half of Fe–Fe at 3.73 Å, −106; parallel, 0. With each relaxed and with the full k-points, this state lies 155 meV per Fe or V atom below parallel spins. The list leaves out further states, from −106 up.", "Band gap (vdW-DF2): none, so it is a metal. The density of states at the Fermi level, averaged over about 0.1 eV, is 1.17 per eV per atom. Its spin polarisation is 100%, in favour of the spin of the negative moments. It is a half-metal: the spin of the positive moments has a gap of 1.67 eV, with the Fermi level 1.40 eV above the gap's lower edge."]}, "run_times": {"this_calculation": ["VASP, vdW-DF2 single point, 28 runs (14 atoms): from 61 s (5×5×5 k-mesh, light settings) to 4.7 min (4×4×4 k-mesh, spin-polarised, light settings) on 16 vCPUs, summing to 71 min.", "VASP, vdW-DF2 single point, 2 runs (28 atoms, spin-polarised, light settings): 3.3 min (64 k-points) and 9.5 min (54 k-points) on 32 vCPUs.", "The learned potential PET-OMat, finite-difference Hessian to precondition DFT's relaxation, 3 runs (14 atoms): 7 to 8 s each on 4 vCPUs (Intel Xeon), summing to 23 s.", "VASP, vdW-DF2 relaxation, 3 runs (14 atoms, 5×5×5 k-mesh, spin-polarised): from 8.9 min (4 steps) to 26 min (5 steps) on 16 vCPUs, summing to 60 min.", "VASP, vdW-DF2 single point with band energies (14 atoms, 7×7×7 k-mesh, bands at 49 k-points, spin-polarised): 9.6 min on 16 vCPUs (Intel Xeon).", "Together these used 44 vCPU-hours."]}}